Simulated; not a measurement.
{"formula": "MoMnSi", "space_group": "P-62m", "property": "magnetic moments under pressure", "method": {"name": "r²SCAN, from cells of slightly less and more volume with the shape and atoms relaxed, at 0 K", "program": "dft", "known_error": "In our tests of r²SCAN on three strongly magnetic metals, the net moment's fall with pressure was within 12% of the measured one in two of them, but three times too small in YFe₂, and in 29 crystals whose d ln m/d ln V was 1 or more, another meta-GGA found no magnetic order in half, and typically differed by a factor of two in the rest."}, "notes": ["r²SCAN can give V, Cr or Mn moments that are too large, or that the real metal lacks, and may then make it far too soft. In one test, on ten metals in which a third or more of the atoms were of those elements and had at least 1 μB, three bulk moduli were 24 to 43% below the measured ones, and the rest within 18%.", "The remaining notes are on the crystal's structure and ground state.", "r²SCAN can give a metal moments that are too large, or that the real one lacks, and can choose the wrong order.", "r²SCAN's large moments on Mn made several metals' volumes over 5% too large in our tests."], "caution": "The crystal's structure or ground state is in some doubt; see the notes after the results.", "values": {"log_moment_slope_with_log_volume": 1.34, "hydrostatic_bulk_modulus_GPa": 184}, "structure": {"cell": {"a": 6.405, "c": 3.423}, "sites": [["Mo", "3f", 0.4083, 0, 0], ["Mn", "3g", 0.7475, 0, 0.5], ["Si", "1a", 0, 0, 0], ["Si", "2d", "1/3", "2/3", 0.5]], "relaxed_in": "r²SCAN", "starting_structure": "a calculated one from the Alexandria database"}, "ground_state": {"method": "r²SCAN", "program": "dft", "energy_above_hull_meV_per_atom": 0, "magnetic_order": "ferrimagnetic"}, "notes_on_the_results": {"notes": ["With 2% less and more volume (steps of 0.02 in ln V), and the shape and atoms relaxed, in the same magnetic order, the pressure changes by +3.84 and −3.52 GPa, which is a bulk modulus of 184 GPa. Each 1% of volume changes a by 0.32% and c by 0.37%.", "The integral of the spin density's size, which is 1.18 μB per atom, changes by −2.73% when squeezed and by +2.63% when stretched, so d ln m/d ln V is 1.34. The net moment changes by −0.015 and +0.014 μB per formula unit.", "The remaining notes are on the crystal's structure and ground state.", "A non-collinear magnetic order, of which none was calculated, is likely to be lower.", "In its magnetic order, a distortion strains the crystal by up to 0.3% and shifts atoms by up to 0.02 Å, which is averaged out in the structure that is given."]}, "run_times": {"this_property": ["r²SCAN relaxation in a fixed cell, 6 runs (9 atoms, 768 k-points, spin-polarised): from 26 s (2 steps) to 80 s (4 steps) on 16 vCPUs, summing to 5.8 min."]}}